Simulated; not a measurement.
{"formula": "Ca2Pd3Sn2", "space_group": "R3m", "property": "orbital make-up of the electronic states", "method": {"name": "r²SCAN, with Löwdin's projections of the states", "program": "our DFT code", "known_error": "In our tests on 61 crystals, our DFT code and VASP agreed within 0.05 eV on a centre and 1 point on a share nine times in ten, but another choice of orbitals often changes a share by 10 to 60% of itself, and typically moves a centre by 0.1 eV, or by 0.3 for an early metal's d and 0.7 for a metal's p."}, "notes": ["Our DFT code projects the states on free atoms' orbitals, made orthogonal by Löwdin's method, and our own script averages over energy, so counts and shares are approximate.", "A shell's centre is the mean energy of the middle 80% of its filled states, over all its element's atoms, and its marks are the means around their 10% and 90% points. Its count includes its share of the bonds, so a formally empty shell has one too.", "Energies are from the Fermi level, and states are counted down to −12 eV, or −17 for Sn 5s and Sn 5p. A shell may have gaps between its marks, so its centre is a mean and needn't be a level. Weight in a distant band can pull a mark far out, and the centre too.", "Densities of states are of both spins, and are converged to about 5%, except beside narrow peaks and in dips. Those at the Fermi level are averaged over about 0.1 eV, so beside a steep edge they take in its tail.", "The rest of the states lies in shells that aren't named, such as most elements' outer s, or in no orbital, as between the atoms. Most metals' empty p shells aren't projected on, so their neighbours' counts and shares take in part of that weight.", "The empty d shell of Ca is projected on for the shares, and not for the counts.", "The d shell of Ca is wide enough to take in part of the neighbours' states, so its weight at the Fermi level can be too high.", "These states are calculated without spin–orbit coupling, which would split Sn 5p."], "values": {"filled_shells": {"Pd 4d": {"electrons_per_atom": 9.5, "centre_eV": -3.05, "lower_mark_eV": -4.1, "upper_mark_eV": -2.0}, "Sn 5s": {"electrons_per_atom": 1.6, "centre_eV": -7.41, "lower_mark_eV": -8.5, "upper_mark_eV": -2.2}, "Sn 5p": {"electrons_per_atom": 3.2, "centre_eV": -2.49, "lower_mark_eV": -4.5, "upper_mark_eV": -0.3}}, "states_at_the_fermi_level_per_eV_per_atom": 0.58, "mean_states_per_eV_per_atom_in_ranges_from_the_fermi_level": {"−1.5 to 0 eV": 0.48, "−0.3 to 0 eV": 0.53, "0 to 0.3 eV": 0.49, "0 to 1.5 eV": 0.37}, "shares_at_the_fermi_level_percent": {"Sn 5p": 44, "Pd 4d": 26, "Ca 3d": 17, "Sn 5s": 2, "the rest": 11}, "states_at_the_fermi_level_per_eV_per_atom_of_its_element": {"Ca 3d": 0.34, "Pd 4d": 0.35, "Sn 5s": 0.048, "Sn 5p": 0.9}}, "structure": {"cell": {"a": 4.732, "c": 23.132}, "sites": [["Ca", "3a", 0, 0, 0], ["Ca", "3a", 0, 0, 0.489], ["Pd", "3a", 0, 0, 0.1244], ["Pd", "3a", 0, 0, 0.6143], ["Pd", "3a", 0, 0, 0.8717], ["Sn", "3a", 0, 0, 0.2446], ["Sn", "3a", 0, 0, 0.7471]], "relaxed_in": "r²SCAN", "starting_structure": "a calculated one from the Open Quantum Materials Database"}, "ground_state": {"method": "r²SCAN", "program": "our DFT code", "energy_above_hull_meV_per_atom": 81, "magnetic_order": "none"}, "notes_on_the_results": {"notes": ["Within 1.5 eV of the Fermi level the density of states, per eV and atom and averaged over about 0.1 eV, is highest (0.65) at −0.05 eV. Within 1.5 eV of the Fermi level it is lowest (0.17) at +1.25 eV."]}, "run_times": {"this_property": ["Our DFT code, r²SCAN single point with density of states, 2 runs (7 atoms, 9×9×9 k-mesh, 16×16×16 k-mesh for the density of states): 36 to 39 s each on 16 vCPUs (AMD EPYC).", "Of these, the runs added for the analysis of the shells (methods run: r²SCAN) used 9.6 vCPU-minutes.", "Of these, the runs added for the analysis of the Fermi level (methods run: r²SCAN) used 10 vCPU-minutes.", "A calculation may also rest on runs that weren't added for it."]}}